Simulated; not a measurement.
{"formula": "Cs4SrCd3F12", "space_group": "Im-3m", "property": "relaxed structure and formation energy", "method": {"name": "r²SCAN", "program": "dft", "known_error": "On oxides and halides in our tests, it missed measured formation enthalpies by 0.07 eV per atom and volumes by 1% on average. Its competing phases and elements may have used any of our builds. Put on one zero, their energies agreed within 0.13 meV per atom in nine of ten, but about one magnetic run in fifty ended in another state."}, "notes": ["A learned potential took the relaxation's first steps, and DFT finished it. No distortion of lower symmetry was looked for, except any that an order of spins or orbitals brings, so the crystal may be unstable against one.", "The hull is built from a list of measured and predicted phases of these elements, in the same method. Most of those were relaxed by a learned potential and then loosely by DFT, which in a few left the potential's cell as it was.", "A label such as F1 counts that element's sites, in the structure's order.", "The formation energy is relative to bcc Cs, fcc Sr (ferromagnetic in r²SCAN, unlike the real metal; the moments lower that metal by about 8 meV per Sr atom), hcp Cd and F₂ molecules.", "Our list of phases has no other structure of this formula, so none was compared.", "The gap of a halide in r²SCAN is typically 25 to 35% too narrow, by our tests."], "caution": "Some of these results are doubtful; see the notes after them.", "values": {"formation_energy_eV_per_atom": -2.964, "energy_above_hull_meV_per_atom": 11, "cohesive_energy_eV_per_atom": 3.88, "band_gap_eV": 4.78, "density_g_per_cm3": 5.23, "volume_Å3_per_atom": 18.79, "magnetic_order": "none", "dimensions_of_bonding": 3, "is_polar": false, "nearest_neighbours_Å": {"Cd–F": 2.19, "Sr–F": 2.36, "Cs–F": 3.21}, "neighbours": {"Cs": "12 F (6 at 3.21 and 6 at 3.22 Å) [CsF₁₂ cuboctahedron]", "Sr": "6 F at 2.36 Å [SrF₆ octahedron]", "Cd": "6 F (2 at 2.19 and 4 at 2.27 Å) [CdF₆ octahedron]", "F1": "2 Cd at 2.27 Å (180° apart) and 4 Cs at 3.21 Å", "F2": "1 Cd at 2.19 Å, 1 Sr at 2.36 Å and 4 Cs at 3.22 Å"}, "shortest_distances_of_other_pairs_Å": {"Cs–Sr": 3.94, "Cs–Cd": 3.94}, "lowest_mixture_of_other_formulas": [{"formula": "Cs4Cd3F10", "space_group": "I4/mmm", "share_of_atoms": 0.85, "formation_energy_eV_per_atom": -2.752, "structure_is_from": "Alexandria"}, {"formula": "SrF2", "space_group": "Fm-3m", "share_of_atoms": 0.15, "formation_energy_eV_per_atom": -4.24, "structure_is_from": "the Materials Project"}], "energy_above_that_mixture_meV_per_atom": 11}, "structure": {"cell": {"a": 9.093}, "sites": [["Cs", "8c", 0.25, 0.25, 0.25], ["Sr", "2a", 0, 0, 0], ["Cd", "6b", 0, 0.5, 0.5], ["F", "12d", 0.25, 0, 0.5], ["F", "12e", 0.2596, 0, 0]], "relaxed_in": "r²SCAN", "before_relaxation": {"source": "a calculated one from the Alexandria database", "space_group": "Im-3m", "cell": {"a": 9.246}, "sites": [["Cs", "8c", 0.25, 0.25, 0.25], ["Sr", "2a", 0, 0, 0], ["Cd", "6b", 0, 0.5, 0.5], ["F", "12d", 0.25, 0, 0.5], ["F", "12e", 0.2587, 0, 0]]}}, "notes_on_the_results": {"notes": ["Through its 6 F, Sr shares corners with 6 Cd. Through its 6 F, Cd shares corners with 2 Sr and 4 Cd (Cd–F–Cd 180°). That count leaves out Cs.", "No moments survive from a start with parallel spins.", "Whether the band gap is direct is left open, since the calculated cell is nearly 4 copies of a smaller one, whose bands it folds together."]}, "run_times": {"relaxation_and_ground_state": ["The learned potential PET-MAD, first guess at the structure, which DFT may not use (20 atoms): 15 s on 4 vCPUs (AMD EPYC).", "r²SCAN single point, 2 runs (20 atoms): 18 s (3×3×3 k-mesh, spin-polarised) and 20 s (5×5×5 k-mesh) on 4 vCPUs (Intel Xeon).", "r²SCAN relaxation (20 atoms, 3×3×3 k-mesh, 4 steps): 17 s on 4 vCPUs (Intel Xeon).", "r²SCAN single point with band energies, 2 runs (20 atoms, 3×3×3 k-mesh): 8 s (bands at 19 k-points) and 12 s (bands at 2 k-points) on 4 vCPUs.", "Together these used 6.0 vCPU-minutes."]}}